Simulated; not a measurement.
{"formula": "AgSnAsSe3", "space_group": "P2_1/m", "property": "spin–orbit splittings at the band edges", "method": {"name": "r²SCAN with spin–orbit coupling", "program": "dft", "known_error": "In our tests on 11 semiconductors with no atom heavier than tellurium, r²SCAN's split-off energies were typically 5% under the measured ones (in Carrier and Wei, arXiv:cond-mat/0403409), while its gaps are usually too narrow, and its spin splittings have had only one test against measurement (Sakano et al., arXiv:1205.3005)."}, "notes": ["The bands, and so the gap, were made self-consistent with spin–orbit coupling, with no atom moved.", "The crystal has an inversion, which with time reversal keeps every level twofold, so no band's spins are split.", "Coordinates of k are in the reciprocal axes of the conventional cell.", "The remaining notes are on the crystal's structure and ground state.", "r²SCAN+rVV10 puts Cu's and Ag's filled d levels too high, so such a compound's gap is typically 0.6 to 1.1 eV too narrow, and can close."], "values": {"r²SCAN_gap_without_the_coupling_eV": 0.59, "r²SCAN_gap_with_the_coupling_eV": 0.57, "valence_top_at": "near k = (0.19, 0.01, −0.17)", "conduction_bottom_at": "near k = (0.15, 0, 0.42)", "valence_spin_splitting_meV": 0, "valence_spin_splitting_coefficient_α_eV_Å": 0, "conduction_spin_splitting_meV": 0, "conduction_spin_splitting_coefficient_α_eV_Å": 0}, "structure": {"cell": {"a": 8.227, "b": 3.892, "c": 9.232, "beta": 102.38}, "sites": [["Ag", "2e", 0.0818, 0.25, 0.0995], ["Sn", "2e", 0.219, 0.25, 0.7776], ["As", "2e", 0.6863, 0.25, 0.6064], ["Se", "2e", 0.1069, 0.25, 0.3872], ["Se", "2e", 0.5654, 0.25, 0.3422], ["Se", "2e", 0.7253, 0.25, -0.007]], "relaxed_in": "r²SCAN+rVV10", "starting_structure": "a calculated one from the Alexandria database"}, "ground_state": {"method": "r²SCAN+rVV10", "program": "dft", "energy_above_hull_meV_per_atom": 97, "magnetic_order": "none"}, "notes_on_the_results": {"notes": ["Without the coupling, neither edge is a threefold level that lies clear of the other bands, so no split-off energy is given."]}, "run_times": {"this_property": ["r²SCAN single point, 2 runs (12 atoms): 10 s (36 k-points) and 23 s (140 k-points) on 4 vCPUs (AMD EPYC).", "r²SCAN single point with band energies (12 atoms, 80 k-points, bands at 140 k-points): 16 s on 16 vCPUs (AMD EPYC).", "r²SCAN single point with band energies, 2 runs (12 atoms, 80 k-points): 24 s (bands at 31 k-points) and 24 s (bands at 25 k-points) on 4 vCPUs (AMD EPYC).", "r²SCAN+SOC single point with band energies (12 atoms, 60 k-points, with a search for the band edges over many further k-points): 20 s on 16 vCPUs (AMD EPYC).", "Together these used 15 vCPU-minutes."]}}